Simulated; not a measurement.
{"formula": "Li4TiTe3O12", "space_group": "P2", "property": "spin–orbit splittings at the band edges", "method": {"name": "r²SCAN with spin–orbit coupling", "program": "dft", "known_error": "In our tests on 11 semiconductors with no atom heavier than tellurium, r²SCAN's split-off energies were typically 5% under the measured ones (in Carrier and Wei, arXiv:cond-mat/0403409), while its gaps are usually too narrow, and its spin splittings have had only one test against measurement (Sakano et al., arXiv:1205.3005)."}, "notes": ["The bands, and so the gap, were made self-consistent with spin–orbit coupling, with no atom moved.", "Coordinates of k are in the reciprocal axes of the conventional cell.", "The remaining notes are on the crystal's structure and ground state.", "The gap in r²SCAN is typically 20 to 30% too narrow, by our tests."], "values": {"r²SCAN_gap_without_the_coupling_eV": 2.21, "r²SCAN_gap_with_the_coupling_eV": 2.2, "valence_top_at": "near k = (0.12, 0.5, 0.29)", "conduction_bottom_at": "zone-boundary point k = (0.5, 0.5, −0.5)", "valence_spin_splitting_meV": 3, "conduction_spin_splitting_meV": 0, "conduction_spin_splitting_coefficient_α_eV_Å": "under 0.05"}, "structure": {"cell": {"a": 4.995, "b": 8.794, "c": 5.128, "beta": 94.95}, "sites": [["Li", "1a", 0, 0, 0], ["Li", "1b", 0, 0.3889, 0.5], ["Li", "1c", 0.5, 0.82, 0], ["Li", "1d", 0.5, 0.5467, 0.5], ["Ti", "1a", 0, 0.5862, 0], ["Te", "1b", 0, 0.771, 0.5], ["Te", "1c", 0.5, 0.2911, 0], ["Te", "1d", 0.5, 0.0907, 0.5], ["O", "2e", 0.1961, 0.6033, 0.6881], ["O", "2e", 0.2188, 0.7434, 0.2102], ["O", "2e", 0.2082, 0.9156, 0.7005], ["O", "2e", 0.2677, 0.4386, 0.1342], ["O", "2e", 0.2826, 0.1348, 0.1453], ["O", "2e", 0.2947, 0.2654, 0.6625]], "relaxed_in": "r²SCAN", "starting_structure": "a calculated one from the Materials Project"}, "ground_state": {"method": "r²SCAN", "program": "dft", "energy_above_hull_meV_per_atom": 44, "magnetic_order": "none"}, "notes_on_the_results": {"notes": ["Without the coupling, neither edge is a threefold level that lies clear of the other bands, so no split-off energy is given.", "Spins at the valence edge: the band's two branches lie 3.4 meV apart. The edge is a valley away from the k-points at which time reversal makes them meet, so it has no linear coefficient.", "Spins at the conduction edge: the band's two branches lie within 1 meV of each other. Near the zone-boundary point k = (0.5, 0.5, −0.5) they have no splitting that is linear in k, or one with a coefficient under 0.05 eV Å. The fit gives about 0.015, which is too small to be resolved here."]}, "run_times": {"this_property": ["r²SCAN+SOC single point with band energies (20 atoms, 48 k-points, with a search for the band edges over many further k-points): 78 s on 16 vCPUs (Intel Xeon)."]}}